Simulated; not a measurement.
{"kind": "the pinning of a ferroelectric domain wall by a point defect", "material": "AlN", "phase": "wurtzite (P6₃mc), whose non-polar parent has flat hexagonal layers. That phase is assumed, and needn't be the stable one, nor switch in practice", "condition": "on its own relaxed lattice", "wall": "180° wall on (21-30), an IDB* with a kink every 2½ cells, whose step moves those kinks", "defect": "In in place of Al, neutral", "site": "at (0.333, 0.667, 0) of the non-polar parent's cell", "method": "Plane-wave PAW DFT at 0 K, with no applied field and no zero-point energy, in our DFT code, whose builds are named with the runs below. The main method is r²SCAN+rVV10, on whose forces the structures were relaxed. The periodic cell has 216 sites and two walls, and is 27 Å long. Its vectors are held at the clean cell's, midway through a step. The defect repeats every 8.2 Å along the wall, one to 82 Å², and every energy is for that area. One wall was put at 8 places, 1.0 Å apart. At each, the defect began on its own site, wherever the switching had carried that, and its diffusion wasn't searched. Deep in a domain the defect lies 8.5 Å or more from either wall. Each time DFT relaxed it, the learned potential PET-MAD then relaxed 11 shaken copies, and DFT tried the lowest other forms that it found, and those from the wall's other places, if any. A wall's stated distance leaves out any slide or lean of under a fifth of a step. At its lowest place, the host's moves and any empty site count from a clean cell whose wall lies only about there, which can shift them by 0.1 Å or more. A climbing elastic band joins each place to the next. It began on the clean wall's path, and on another too where PET-MAD found a lower one from other orders of the moving rows. The values in r²SCAN, PBEsol, LDA and HSE06 are single points on the main method's structures, stretched to each one's own lattice, which tend to agree better than separate relaxations would. Our DFT code's energies are on a shifted 2×2×1 k-mesh, at a cutoff of 540 eV (510 in HSE06). Its search for lower electronic states was on for each of those points, which were closed shells, without spin.", "numerical_checks": "For 55 cases in AlN, GaN and ZnO, a cell of 1.5 or 2 times the area, with longer columns, changed 54 bindings by 0.012 eV on average (7% of their mean size, and 0.15 eV at most, though some under 0.04 eV rose by half or more), and one by 0.22 eV, or 46% (GaN's N vacancy with a charge of +3, which took another form in the wider cell). But the barrier through the defect, less the clean wall's, fell in 46 of the 47 that have one, on average by about 100% of its mean size, and in nine enough to change its sign. For three defects in PbTiO₃, at 2.25 times the area, those two changes were 27% and 87%. For six at HfO₂'s Pbca wall, at twice the area, they were 7% and 104%, and for a charged vacancy the second changed sign. At another of HfO₂'s (010) walls three bindings fell by 8 to 38%, most for a charged vacancy that had held the wall partway through a step. So barriers, and such bindings, hold only for the cell that is named. Other walls of fluorites, and the niobates, hadn't been compared so. In 16 cases VASP's bindings on the same structures differed by 4% on average. Three times as many shaken copies changed none of 15 defects in AlN, HfO₂ and PbTiO₃ by over 1 meV, but shakes can miss a lower form altogether. Only fluorites can have had such starts, and the method says if they did. ", "series": ["The 180° wall on (21-30), an IDB* with a kink every 2½ cells, whose step moves those kinks, in AlN, on its own relaxed lattice, with a defect at (0.333, 0.667, 0) of the non-polar parent's cell, in a supercell of 216 sites, changing the defect", "The 180° wall on (21-30), an IDB* with a kink every 2½ cells, whose step moves those kinks, in AlN, with In in place of Al, neutral, at (0.333, 0.667, 0) of the non-polar parent's cell, changing the cell's width"], "lab_check": "No measured barrier or binding energy was found, nor any directly measured wall energy, so those are unchecked. The main method met five of six marks on walls' structure and gap, which were set beforehand. At GaN's (10-10) wall one domain's Ga layers lie 7.5 pm along c from the other's N layers, against a measured 8 ± 1 (7% less), and the wall expands by 4.7 pm, against 0 ± 4, which is the miss (1.7% of the planes' spacing; Labat et al., doi:10.1021/acsnano.5b03857). That plane is lower than (11-20), as is seen. The gap there is unchanged within 0.4%, where luminescence suggests a fall of 0.55% (arXiv:1607.04036). That met its mark only barely, so small changes of a gap shouldn't be trusted. In GaN with 31% Sc, the steps between facing columns are 2% larger for the metals, and 15% smaller for N, than those imaged in a film that its authors modelled at that share (arXiv:2312.08645).", "frame": "The wall lies in the xy plane, with the domain A above it and B below, and a step moves it upwards, so that B grows. From the non-polar parent, A's cations are shifted against its anions towards +x, and B's towards −x, and at a 90° wall both towards +z as well. A row is a line of atoms along x.", "meanings": "The binding energy is how far the lowest of the wall's places lies below the defect deep in the domain that it prefers. It's about zero or negative for a defect that repels the wall. The highest climb is the largest rise from any place to a later one as the wall passes, where steps beyond those calculated are taken to have the clean barrier.", "binding_energy_eV": {"r²SCAN+rVV10": 0.022, "r²SCAN": 0.023, "PBEsol": 0.015, "LDA": 0.015, "HSE06": 0.02}, "energy_deep_in_B_less_that_deep_in_A_eV": {"r²SCAN+rVV10": 0.0, "r²SCAN": 0.0, "PBEsol": 0.0, "LDA": 0.0, "HSE06": 0.0}, "clean_wall's_barrier_eV": {"r²SCAN+rVV10": 1.025, "r²SCAN": 1.027, "PBEsol": 0.94, "LDA": 0.976, "HSE06": 1.011}, "barrier_of_the_step_through_the_defect_upwards_and_downwards_eV": {"r²SCAN+rVV10": [0.962, 0.974], "r²SCAN": [0.972, 0.984], "PBEsol": [0.884, 0.895], "LDA": [0.919, 0.93], "HSE06": [0.963, 0.975]}, "highest_climb_to_pass_the_defect_upwards_and_downwards_eV": {"r²SCAN+rVV10": [1.299, 1.289], "r²SCAN": [1.302, 1.292], "PBEsol": [1.184, 1.177], "LDA": [1.227, 1.22], "HSE06": [1.269, 1.26]}, "agreement": "The methods agree on the sign of the defect's binding energy to the wall, and span 35% of the largest value. The methods agree on the sign of the barrier of the step through the defect, as the mean of its two directions, less the clean wall's, and span 26% of the largest value. The methods agree on the sign of the highest climb to pass the defect, in the harder direction, less the clean wall's barrier, and span 11% of the largest value.", "as_the_wall_passes": {"states": ["defect deep in A", "wall 3.4 Å below the defect", "top of band 1", "wall 2.4 Å below the defect", "top of band 2", "wall 1.4 Å below the defect", "top of band 3", "wall 0.3 Å below the defect", "top of band 4", "wall 0.7 Å above the defect", "top of band 5", "wall 1.7 Å above the defect", "top of band 6", "wall 2.7 Å above the defect", "top of band 7", "wall 3.7 Å above the defect", "defect deep in B"], "energies_eV": {"r²SCAN+rVV10": [0.0, -0.022, 1.061, 0.097, 1.223, 0.085, 1.14, 0.16, 1.122, 0.148, 1.277, 0.159, 1.17, 0.105, 1.108, -0.012, 0.0], "r²SCAN": [0.0, -0.023, 1.061, 0.095, 1.227, 0.09, 1.148, 0.165, 1.137, 0.153, 1.279, 0.157, 1.17, 0.103, 1.11, -0.013, 0.0], "PBEsol": [0.0, -0.015, 0.977, 0.091, 1.118, 0.07, 1.039, 0.138, 1.022, 0.127, 1.168, 0.147, 1.076, 0.096, 1.016, -0.009, 0.0], "LDA": [0.0, -0.015, 1.015, 0.094, 1.161, 0.077, 1.083, 0.146, 1.066, 0.135, 1.211, 0.151, 1.116, 0.098, 1.054, -0.009, 0.0], "HSE06": [0.0, -0.02, 1.042, 0.09, 1.203, 0.086, 1.126, 0.157, 1.12, 0.145, 1.249, 0.148, 1.148, 0.097, 1.087, -0.011, 0.0]}}, "in_r²SCAN+rVV10": {"clean_wall_energy_mJ_per_m2": 292, "single_domain": {"lattice_Å": {"a": 3.104, "c": 4.973}, "change_of_polarisation_as_the_wall_passes_by_Berry_phases_µC_per_cm2": 269.7}, "deep_in_A": {"In in place of Al": {"distances_to_the_nearest_counter_ions_Å": [2.09, 2.09, 2.09, 2.11, 3.04], "Bader_charge": 1.56}, "furthest_move_of_a_host_atom": "N, by 0.21 Å"}, "deep_in_B": {"In in place of Al": {"distances_to_the_nearest_counter_ions_Å": [2.09, 2.09, 2.09, 2.11, 3.04], "Bader_charge": 1.56}, "furthest_move_of_a_host_atom": "N, by 0.21 Å"}, "at_the_lowest_of_the_wall's_places": {"In in place of Al": {"distances_to_the_nearest_counter_ions_Å": [2.09, 2.09, 2.1, 2.11, 3.04], "Bader_charge": 1.56}, "furthest_move_of_a_host_atom": "N, by 0.22 Å"}}, "from_the_last_filled_level_to_the_first_empty_one_on_the_k-mesh_deep_in_A_deep_in_B_and_at_the_lowest_place_eV": {"r²SCAN+rVV10": [5.4, 5.4, 5.33], "HSE06": [6.21, 6.21, 6.14], "with_the_walls_and_no_defect": {"r²SCAN+rVV10": 5.59, "HSE06": 6.35}}, "structure_in_r²SCAN+rVV10": {"about": "The atoms within 3.9 Å of the defect at the lowest of the wall's places, in Å from it.", "atoms": ["In 0.000 0.000 0.000", "N -0.651 -1.292 1.509", "N -0.650 1.951 0.381", "N -0.660 -0.638 -1.888", "N 2.113 -0.002 -0.002", "N -3.042 -0.001 0.002", "Al -2.520 1.794 0.354", "Al -2.517 -0.599 -1.738", "Al -0.008 -2.350 -2.048", "Al -2.521 -1.197 1.389", "Al 2.545 1.782 0.348", "Al 2.544 -1.190 1.378", "Al 2.549 -0.599 -1.729", "Al -0.006 0.607 -3.082", "Al 0.006 2.366 2.072", "Al 0.003 -2.969 1.053", "Al 0.008 2.980 -1.026", "Al 0.005 -0.610 3.109", "N -0.582 -3.481 -0.679", "N -0.569 2.335 -2.691", "N 1.918 -2.335 -2.018", "N 1.913 0.582 -3.038", "N 1.901 2.936 -1.009", "N 1.908 2.340 2.038", "N -0.578 1.161 3.404", "N 1.904 -2.934 1.027", "N 1.908 -0.597 3.058"]}, "run_times": ["r²SCAN+rVV10 relaxation of the unit cell in our DFT code, with starts or steps proposed by the learned potential PET-MAD, and its Berry phases (4 atoms): 26 s on 8 vCPUs (AMD EPYC).", "r²SCAN+rVV10 relaxations and elastic bands of a clean wall in our DFT code, with starts or steps proposed by the learned potential PET-MAD (108 atoms): 710 s on 8 vCPUs (AMD EPYC).", "r²SCAN+rVV10 single points in our DFT code, with a search for lower electronic states, 3 runs (108 to 216 atoms): 142 to 841 s each on 8 vCPUs (AMD EPYC).", "r²SCAN+rVV10 relaxations and elastic bands of the clean wall in the defect's cell, in our DFT code, with starts or steps proposed by the learned potential PET-MAD (216 atoms): 2,170 s on 16 vCPUs (AMD EPYC).", "r²SCAN+rVV10 relaxations of the defect with the wall at one place, in our DFT code, with starts or steps proposed by the learned potential PET-MAD, 10 runs (216 atoms): 121 to 175 s each on 8 vCPUs (AMD EPYC).", "r²SCAN+rVV10 relaxations in our DFT code, where the defect's forms at the wall's places differed, from each other's: 5 s on 8 vCPUs (AMD EPYC).", "r²SCAN+rVV10 elastic bands of one step of the wall, in our DFT code, with starts or steps proposed by the learned potential PET-MAD, 7 runs (216 atoms): 744 to 1,391 s each on 8 vCPUs (AMD EPYC).", "r²SCAN relaxation of the unit cell in our DFT code, with starts or steps proposed by the learned potential PET-MAD, and its Berry phases (4 atoms): 22 s on 8 vCPUs (AMD EPYC).", "r²SCAN single points in our DFT code, with a search for lower electronic states, 2 runs (216 atoms): 356 to 773 s each on 8 vCPUs (AMD EPYC).", "PBEsol relaxation of the unit cell in our DFT code, with starts or steps proposed by the learned potential PET-MAD, and its Berry phases (4 atoms): 20 s on 8 vCPUs (AMD EPYC).", "PBEsol single points in our DFT code, with a search for lower electronic states, 2 runs (216 atoms): 223 to 515 s each on 8 vCPUs (AMD EPYC).", "LDA relaxation of the unit cell in our DFT code, with starts or steps proposed by the learned potential PET-MAD, and its Berry phases (4 atoms): 17 s on 8 vCPUs (AMD EPYC).", "LDA single points in our DFT code, with a search for lower electronic states, 2 runs (216 atoms): 212 to 440 s each on 8 vCPUs (AMD EPYC).", "HSE06 relaxation of the unit cell in our DFT code, with starts or steps proposed by the learned potential PET-MAD (4 atoms): 19 s on 8 vCPUs (AMD EPYC).", "HSE06 single points in our DFT code, with a search for lower electronic states, 2 runs (216 atoms): 95 to 178 s each on one H200."]}